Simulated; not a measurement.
{"formula": "AgMg2GeSe4", "space_group": "I-42m", "property": "relaxed structure and formation energy", "method": {"name": "r²SCAN+rVV10", "program": "dft"}, "notes": ["A learned potential took the relaxation's first steps, and DFT finished it. No distortion of lower symmetry was looked for, except any that an order of spins or orbitals brings, so the crystal may be unstable against one.", "The hull is built from a list of measured and predicted phases of these elements, in the same method. Most of those were relaxed by a learned potential and then loosely by DFT, which in a few left the potential's cell as it was.", "In our tests the cohesive energies of 22 transition metals missed by 0.4 eV per atom on average, and a compound carries its elements' errors in proportion.", "The states at the Fermi level are averaged over about 0.1 eV.", "The formation energy is relative to fcc Ag, hcp Mg, diamond Ge and trigonal Se.", "Our list of phases has no other structure of this formula, so none was compared."], "caution": "Some of these results are doubtful; see the notes after them.", "structure": {"cell": {"a": 6.056, "c": 11.479}, "sites": [["Ag", "2a", 0, 0, 0], ["Mg", "4d", 0, 0.5, 0.25], ["Ge", "2b", 0, 0, 0.5], ["Se", "8i", 0.2427, 0.2427, 0.3741]], "relaxed_in": "r²SCAN+rVV10", "before_relaxation": {"source": "a calculated one from the Alexandria database", "space_group": "I-42m", "cell": {"a": 6.12, "c": 11.711}, "sites": [["Ag", "2a", 0, 0, 0], ["Mg", "4d", 0, 0.5, 0.25], ["Ge", "2b", 0, 0, 0.5], ["Se", "8i", 0.2435, 0.2435, 0.3739]]}}, "values": {"formation_energy_eV_per_atom": -0.729, "energy_above_hull_meV_per_atom": 138, "cohesive_energy_eV_per_atom": 3.44, "band_gap_eV": 0.0, "states_at_fermi_level_per_eV_per_atom": 0.34, "unenhanced_sommerfeld_coefficient_mJ_per_K2_per_mol_of_atoms": 0.81, "density_g_per_cm3": 4.3, "volume_Å3_per_atom": 26.31, "magnetic_order": "ferromagnetic", "kind_of_order_is_decided_in_this_method": false, "net_moment_μB_per_formula_unit": 0.72, "dimensions_of_bonding": 3, "is_polar": false, "nearest_neighbours_Å": {"Ge–Se": 2.53, "Mg–Se": 2.57, "Ag–Se": 2.64}, "neighbours": {"Ag": "4 Se at 2.64 Å [AgSe₄ tetrahedron]", "Mg": "4 Se at 2.57 Å [MgSe₄ tetrahedron]", "Ge": "4 Se at 2.53 Å [GeSe₄ tetrahedron]", "Se": "1 Ge at 2.53 Å, 2 Mg at 2.57 Å and 1 Ag at 2.64 Å"}, "lowest_mixture_of_other_formulas": [{"formula": "Mg2GeSe4", "space_group": "Pnma", "share_of_atoms": 0.875, "formation_energy_eV_per_atom": -0.992, "structure_is_from": "the Materials Project"}, {"formula": "Ag", "share_of_atoms": 0.125}], "energy_above_that_mixture_meV_per_atom": 138}, "notes_on_the_results": {"notes": ["Through its 4 Se, Ag shares corners with 8 Mg and 4 Ge. Through its 4 Se, Mg shares corners with 4 Ag, 4 Mg (Mg–Se–Mg 113°) and 4 Ge. Through its 4 Se, Ge shares corners with 4 Ag and 8 Mg.", "The magnetic order is undecided, since the lowest states are too close to rank with confidence. DFT often gives a metal weak moments that the real one lacks, so this one's may not be real."], "on_the_method": {"known_error": "On compounds with a large volume per atom in our tests, it missed measured formation enthalpies by 0.06 eV per atom and volumes by 1.7% on average. Its competing phases and elements may have used any of our builds. Put on one zero, their energies agreed within 0.13 meV per atom in nine of ten, but about one magnetic run in fifty ended in another state."}}, "run_times": {"relaxation_and_ground_state": ["The learned potential PET-MAD, first guess at the structure, which DFT may not use (8 atoms): 11 s on 4 vCPUs (AMD EPYC).", "r²SCAN+rVV10 single point, 6 runs (8 atoms): from 10 s (147 k-points, light settings) to 19 s (432 k-points) on 4 vCPUs (AMD EPYC), summing to 93 s.", "r²SCAN+rVV10 single point, 3 runs (spin-polarised): from 10 s (8 atoms, 432 k-points) to 18 s (16 atoms, 72 k-points, light settings) on 16 vCPUs (AMD EPYC), summing to 45 s.", "r²SCAN+rVV10 relaxation, 2 runs (8 atoms, 200 k-points): 10 s (5 steps) and 30 s (spin-polarised, 6 steps) on 16 vCPUs (AMD EPYC).", "r²SCAN+rVV10 single point with band energies, 3 runs (8 atoms, 432 k-points, spin-polarised): from 13 s (bands at 5 k-points) to 23 s (bands at 112 k-points) on 16 vCPUs (AMD EPYC), summing to 51 s.", "Together these used 43 vCPU-minutes."]}}